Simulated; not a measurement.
{"material": "amorphous Si₁O₁.₂₂N₀.₅₂ on Si", "family": "amorphous insulators on silicon, germanium and other cubic channels", "design": {"channel": "Si", "host": "Si", "guest": "Si", "share": 0.2, "nitrogen": 0.3}, "what": "one periodic stack of amorphous Si₁O₁.₂₂N₀.₅₂ and Si(001), with two interfaces", "formula": "N30O71Si138", "method": "A stack is periodic, with two abrupt interfaces on Si(001), and has no native oxide, interlayer, hydrogen or fixed charge. The insulator has just enough extra anions to take the electrons of the faces' cut bonds. The insulator was melted and quenched between the faces by the learned potential PET-MAD, with every mass set to 25 u, under restraints that keep the channel whole, its back bonds free of anions, the anions apart and the film unpolarised. Then r²SCAN relaxed it for up to about eight steps at one k-point, with the channel's inner planes held, and lined up the two sides by the potentials at their atoms. The insulator's edges are medians over 6 cells of the glass alone, which PET-MAD quenched and r²SCAN relaxed. They are from PBE0 with 1/ε∞ of exact exchange, in one snapshot of PET-MAD's zero-point and 300 K vibrations. The channel's edges are HSE06's at r²SCAN's lattice, with the valence edge raised as spin–orbit coupling raises r²SCAN's. The code is our DFT code, but for the channel's lattice and spin–orbit shift and the glass's ε∞, which are VASP's.", "check_against_measurements": {"summary": "This method failed its check, against internal photoemission from one group on 12 channels and photoemission from seven groups on silicon. Between channels, a change in the insulator's conduction edge over the channel's valence edge was 0.68 eV off (root mean square), where 0.5 was allowed and predicting no change gives 0.70. A change of insulator was 0.69 eV off for electrons, against 0.64, and 0.87 for holes, against 0.92. Without silica, both were about twice as far off as predicting no change. Against internal photoemission, the conduction edges of insulators other than silica lay 0.5 eV too low on silicon, on average, and 0.5 eV too high on germanium. Barriers for holes were 0.7 eV too high on average, and Al₂O₃'s and HfO₂'s on silicon 0.9 to 2.3 eV too high. Nine of the alloy channels weren't compared, SiGe among them. The channel's gap, which the barrier for electrons subtracts, is unchecked, as are the density, the permittivity and the bonds.", "properties": {}}, "caveats": ["The potential feels no long-range field, and it sets where the ions near the interface end up, and so the interface's dipole. Melting eight pairs again in r²SCAN moved their mean barriers by up to 0.7 eV, and the standard errors leave that out.", "A stack has a gap if r²SCAN gives it over 0.3 eV at its one k-point. The others are averaged in, and the mean is unsound if they are the majority.", "By our own rule, a cell is partly crystallised if its cations' strongest Bragg peak is over half a perfect crystal's. Glassy ones have 0.15 to 0.4 of it, and some lie between.", "The hybrid's gaps of these glasses can miss those of real films by about 2 eV either way. Silica's is 9.9 eV against a measured 8.9 (Afanas'ev and Stesmans, 2000)."], "against_photoemission": "This very pair wasn't compared. In the check's SiO₂ on Si, the insulator's conduction edge over the channel's valence edge is 0.11 eV below the median of 3 series of measurements (whose values span 0.2 eV), and the barrier for holes is 1.13 eV above the median of 5 series of measurements (whose values span 0.5 eV). Nitrogen moves the valence edge, and this design may miss by another amount.", "this_stack": {"electron_barrier_ev": 2.948, "hole_barrier_ev": 2.512, "r2scan_gap_at_one_k_point_ev": 0.414}, "mean_of_all_stacks": {"electron_barrier_ev": 2.329, "hole_barrier_ev": 3.129, "percent_with_a_gap": 60.0}, "partly_crystallised": false, "strongest_bragg_peak_of_the_cations": 0.179, "mean_atom_of_the_channel_faces": {"bonds_to_insulator_anions": 1.938, "bonds_to_insulator_cations": 0.062, "bonds_along_the_face": 0.0, "share_with_under_four_bonds": 0.062}, "largest_force_left_ev_angstrom": 0.053, "quench_ps": 13.8, "structure_from_learned_potential": {"lattice_angstrom": [[10.88, 0.0, 0.0], [0.0, 10.88, 0.0], [0.0, 0.0, 32.183]], "sites_fractional": [["Si", 0.0247, 0.029, 0.4268], ["Si", 0.2313, 0.2308, 0.4183], ["Si", 0.0151, 0.4744, 0.424], ["Si", 0.2595, 0.7828, 0.4177], ["Si", 0.4756, 0.9756, 0.4199], ["Si", 0.7374, 0.2664, 0.418], ["Si", 0.5412, 0.529, 0.4296], ["Si", 0.7395, 0.748, 0.4301], ["Si", 0.1256, 0.3662, 0.3754], ["Si", 0.3763, 0.1244, 0.3791], ["Si", 0.1188, 0.8887, 0.378], ["Si", 0.3756, 0.6205, 0.3876], ["Si", 0.6244, 0.3958, 0.3774], ["Si", 0.8801, 0.1353, 0.3839], ["Si", 0.6324, 0.876, 0.382], ["Si", 0.8838, 0.6254, 0.39], ["Si", 0.9952, 0.2478, 0.3359], ["Si", 0.2512, 0.0037, 0.3362], ["Si", 0.9986, 0.749, 0.3403], ["Si", 0.2559, 0.5023, 0.3395], ["Si", 0.5011, 0.2554, 0.3386], ["Si", 0.7547, 0.0049, 0.3402], ["Si", 0.5007, 0.7471, 0.3408], ["Si", 0.7609, 0.5111, 0.339], ["Si", 0.125, 0.125, 0.2958], ["Si", 0.375, 0.375, 0.2958], ["Si", 0.125, 0.625, 0.2958], ["Si", 0.375, 0.875, 0.2958], ["Si", 0.625, 0.125, 0.2958], ["Si", 0.875, 0.375, 0.2958], ["Si", 0.625, 0.625, 0.2958], ["Si", 0.875, 0.875, 0.2958], ["Si", 0.0, 0.0, 0.2535], ["Si", 0.25, 0.25, 0.2535], ["Si", 0.0, 0.5, 0.2535], ["Si", 0.25, 0.75, 0.2535], ["Si", 0.5, 0.0, 0.2535], ["Si", 0.75, 0.25, 0.2535], ["Si", 0.5, 0.5, 0.2535], ["Si", 0.75, 0.75, 0.2535], ["Si", 0.125, 0.375, 0.2113], ["Si", 0.375, 0.125, 0.2113], ["Si", 0.125, 0.875, 0.2113], ["Si", 0.375, 0.625, 0.2113], ["Si", 0.625, 0.375, 0.2113], ["Si", 0.875, 0.125, 0.2113], ["Si", 0.625, 0.875, 0.2113], ["Si", 0.875, 0.625, 0.2113], ["Si", 0.0, 0.25, 0.169], ["Si", 0.25, 0.0, 0.169], ["Si", 0.0, 0.75, 0.169], ["Si", 0.25, 0.5, 0.169], ["Si", 0.5, 0.25, 0.169], ["Si", 0.75, 0.0, 0.169], ["Si", 0.5, 0.75, 0.169], ["Si", 0.75, 0.5, 0.169], ["Si", 0.125, 0.125, 0.1268], ["Si", 0.375, 0.375, 0.1268], ["Si", 0.125, 0.625, 0.1268], ["Si", 0.375, 0.875, 0.1268], ["Si", 0.625, 0.125, 0.1268], ["Si", 0.875, 0.375, 0.1268], ["Si", 0.625, 0.625, 0.1268], ["Si", 0.875, 0.875, 0.1268], ["Si", 0.9994, 0.9954, 0.0803], ["Si", 0.2518, 0.2489, 0.0906], ["Si", 0.9982, 0.4964, 0.0838], ["Si", 0.2581, 0.7465, 0.086], ["Si", 0.5078, 0.9942, 0.0845], ["Si", 0.755, 0.2448, 0.08], ["Si", 0.5038, 0.499, 0.0843], ["Si", 0.7631, 0.7386, 0.0835], ["Si", 0.1287, 0.3619, 0.0483], ["Si", 0.3789, 0.1347, 0.0504], ["Si", 0.1333, 0.8572, 0.042], ["Si", 0.3828, 0.6278, 0.0418], ["Si", 0.6254, 0.3766, 0.0398], ["Si", 0.8825, 0.1228, 0.0316], ["Si", 0.6387, 0.8638, 0.0437], ["Si", 0.882, 0.6117, 0.035], ["Si", 0.0531, 0.2318, 0.9945], ["Si", 0.2471, 0.0173, 0.0118], ["Si", 0.0547, 0.6937, 0.9976], ["Si", 0.2498, 0.4917, 0.009], ["Si", 0.4562, 0.2887, 0.005], ["Si", 0.7463, 0.9809, 0.9947], ["Si", 0.539, 0.7208, 0.9995], ["Si", 0.7318, 0.5022, 0.9907], ["N", 0.4211, 0.4258, 0.8929], ["N", 0.426, 0.6265, 0.5649], ["N", 0.4921, 0.0244, 0.9044], ["N", 0.7194, 0.3279, 0.7843], ["O", 0.3786, 0.0908, 0.8313], ["O", 0.6329, 0.2818, 0.7056], ["O", 0.226, 0.7706, 0.7918], ["O", 0.0323, 0.7693, 0.9542], ["O", 0.8972, 0.766, 0.8899], ["O", 0.0376, 0.6737, 0.5103], ["Si", 0.3806, 0.9903, 0.8681], ["Si", 0.9671, 0.2264, 0.8497], ["O", 0.4166, 0.252, 0.6783], ["O", 0.651, 0.111, 0.8015], ["Si", 0.552, 0.3598, 0.8756], ["O", 0.8366, 0.7091, 0.7428], ["O", 0.3778, 0.8669, 0.4275], ["O", 0.8466, 0.5483, 0.5149], ["Si", 0.2839, 0.7873, 0.6707], ["Si", 0.9145, 0.9234, 0.5984], ["Si", 0.0995, 0.0115, 0.8786], ["N", 0.6461, 0.2565, 0.903], ["O", 0.0864, 0.158, 0.8707], ["O", 0.7137, 0.1786, 0.5799], ["O", 0.0459, 0.991, 0.6087], ["N", 0.2032, 0.4285, 0.9084], ["O", 0.9899, 0.0396, 0.683], ["O", 0.22, 0.765, 0.546], ["Si", 0.1631, 0.6404, 0.8038], ["N", 0.0216, 0.3494, 0.6385], ["O", 0.7922, 0.9868, 0.6207], ["Si", 0.7051, 0.729, 0.7166], ["Si", 0.3444, 0.7544, 0.575], ["O", 0.3483, 0.2929, 0.6053], ["O", 0.3872, 0.5238, 0.7328], ["Si", 0.491, 0.9471, 0.952], ["O", 0.0497, 0.4764, 0.5601], ["N", 0.3471, 0.3907, 0.9822], ["O", 0.5058, 0.0111, 0.4689], ["Si", 0.841, 0.9416, 0.4961], ["O", 0.9938, 0.9755, 0.9125], ["O", 0.1988, 0.412, 0.6954], ["O", 0.5775, 0.2253, 0.5042], ["O", 0.3071, 0.2137, 0.9207], ["O", 0.7426, 0.0515, 0.4873], ["O", 0.3985, 0.888, 0.5637], ["Si", 0.7686, 0.3116, 0.5797], ["Si", 0.7862, 0.1651, 0.7922], ["N", 0.2425, 0.9912, 0.8965], ["O", 0.2244, 0.1502, 0.7765], ["Si", 0.3662, 0.0926, 0.7806], ["N", 0.3522, 0.9934, 0.9718], ["N", 0.4616, 0.2025, 0.7589], ["O", 0.7756, 0.3759, 0.625], ["O", 0.6248, 0.8429, 0.7333], ["Si", 0.9742, 0.6538, 0.8713], ["O", 0.4128, 0.8165, 0.6938], ["N", 0.0597, 0.4529, 0.475], ["O", 0.0272, 0.3414, 0.959], ["O", 0.543, 0.457, 0.4758], ["Si", 0.3588, 0.5325, 0.5343], ["Si", 0.2433, 0.538, 0.7193], ["O", 0.5035, 0.7996, 0.9574], ["N", 0.8459, 0.9519, 0.5494], ["O", 0.0688, 0.9357, 0.8367], ["Si", 0.6919, 0.4764, 0.814], ["O", 0.6313, 0.6132, 0.9824], ["N", 0.8949, 0.3225, 0.8788], ["O", 0.8637, 0.8514, 0.8051], ["O", 0.3932, 0.8582, 0.8443], ["O", 0.7546, 0.3363, 0.4642], ["N", 0.8329, 0.1661, 0.7416], ["O", 0.1922, 0.9075, 0.6713], ["N", 0.6834, 0.4066, 0.5463], ["Si", 0.4972, 0.9184, 0.7196], ["N", 0.738, 0.6366, 0.5908], ["Si", 0.8873, 0.4244, 0.6548], ["Si", 0.1115, 0.0221, 0.6537], ["Si", 0.6399, 0.3592, 0.4972], ["O", 0.4997, 0.2304, 0.9613], ["O", 0.6305, 0.1623, 0.4278], ["Si", 0.9326, 0.8536, 0.9312], ["O", 0.0073, 0.0083, 0.7612], ["O", 0.2343, 0.5915, 0.8454], ["N", 0.0075, 0.6578, 0.8203], ["Si", 0.0384, 0.3402, 0.5838], ["Si", 0.5011, 0.589, 0.7563], ["N", 0.8854, 0.1031, 0.8263], ["Si", 0.9544, 0.9716, 0.8066], ["O", 0.1331, 0.1286, 0.4384], ["Si", 0.2944, 0.2591, 0.5601], ["N", 0.1352, 0.5639, 0.9784], ["N", 0.2896, 0.3412, 0.4469], ["O", 0.8253, 0.8872, 0.9631], ["O", 0.8488, 0.394, 0.703], ["Si", 0.5707, 0.2364, 0.7934], ["O", 0.1443, 0.2479, 0.5672], ["O", 0.7731, 0.439, 0.9464], ["N", 0.2715, 0.5783, 0.4927], ["N", 0.3068, 0.3862, 0.5297], ["O", 0.9666, 0.9751, 0.4702], ["Si", 0.9733, 0.1119, 0.7262], ["Si", 0.2629, 0.085, 0.9395], ["Si", 0.8234, 0.6841, 0.6303], ["O", 0.4551, 0.7099, 0.7809], ["O", 0.1837, 0.7855, 0.4613], ["Si", 0.1818, 0.7049, 0.503], ["Si", 0.0843, 0.4676, 0.9377], ["Si", 0.6129, 0.11, 0.475], ["O", 0.3036, 0.7536, 0.623], ["N", 0.154, 0.1134, 0.9786], ["Si", 0.5791, 0.1419, 0.9298], ["N", 0.2743, 0.3627, 0.8223], ["O", 0.0529, 0.2384, 0.7187], ["Si", 0.1218, 0.2928, 0.6772], ["Si", 0.7475, 0.5483, 0.5525], ["O", 0.5125, 0.2905, 0.8339], ["O", 0.6347, 0.6437, 0.441], ["N", 0.5391, 0.042, 0.6953], ["N", 0.676, 0.4538, 0.8656], ["O", 0.9986, 0.5531, 0.9052], ["Si", 0.7667, 0.3646, 0.9004], ["Si", 0.3449, 0.1866, 0.6412], ["O", 0.9092, 0.2954, 0.5637], ["O", 0.1619, 0.5542, 0.7625], ["N", 0.6251, 0.0316, 0.9656], ["N", 0.1942, 0.1618, 0.6563], ["O", 0.4027, 0.063, 0.6205], ["Si", 0.5161, 0.1835, 0.708], ["O", 0.6167, 0.6094, 0.725], ["O", 0.5592, 0.5032, 0.7929], ["O", 0.9032, 0.5701, 0.6504], ["Si", 0.8703, 0.7063, 0.7916], ["O", 0.7879, 0.8157, 0.473], ["Si", 0.2827, 0.4551, 0.8625], ["Si", 0.227, 0.427, 0.4826], ["Si", 0.7611, 0.3013, 0.7284], ["O", 0.3624, 0.1308, 0.5457], ["Si", 0.7263, 0.031, 0.5775], ["Si", 0.3679, 0.8224, 0.7954], ["Si", 0.3294, 0.359, 0.9301], ["Si", 0.1808, 0.2686, 0.8028], ["O", 0.2254, 0.6631, 0.6925], ["O", 0.9263, 0.784, 0.6149], ["O", 0.5854, 0.0061, 0.5644], ["N", 0.3979, 0.9464, 0.7638], ["O", 0.0348, 0.2848, 0.8071], ["O", 0.7821, 0.5965, 0.8097], ["Si", 0.9951, 0.5339, 0.5167], ["O", 0.7427, 0.7394, 0.6686], ["Si", 0.4383, 0.0252, 0.5731]]}, "structure_after_r2scan": {"lattice_angstrom": [[10.88, 0.0, 0.0], [0.0, 10.88, 0.0], [0.0, 0.0, 32.183]], "sites_fractional": [["Si", 0.0222, 0.0307, 0.4265], ["Si", 0.2295, 0.2288, 0.4169], ["Si", 0.0146, 0.4723, 0.4223], ["Si", 0.2554, 0.7806, 0.4175], ["Si", 0.4728, 0.9692, 0.4187], ["Si", 0.7314, 0.2646, 0.4167], ["Si", 0.5372, 0.5291, 0.4281], ["Si", 0.7363, 0.7458, 0.4288], ["Si", 0.1249, 0.3614, 0.3737], ["Si", 0.3758, 0.1209, 0.3794], ["Si", 0.1163, 0.8891, 0.3783], ["Si", 0.3705, 0.6178, 0.3875], ["Si", 0.6207, 0.3959, 0.3763], ["Si", 0.8775, 0.1349, 0.3839], ["Si", 0.6308, 0.8733, 0.381], ["Si", 0.881, 0.6246, 0.3891], ["Si", 0.9917, 0.2459, 0.3352], ["Si", 0.25, 0.0027, 0.3362], ["Si", 0.999, 0.7487, 0.3399], ["Si", 0.2538, 0.5008, 0.3389], ["Si", 0.499, 0.2525, 0.3382], ["Si", 0.7532, 0.0037, 0.3399], ["Si", 0.498, 0.7446, 0.3404], ["Si", 0.7594, 0.5096, 0.3382], ["Si", 0.125, 0.125, 0.2958], ["Si", 0.375, 0.375, 0.2958], ["Si", 0.125, 0.625, 0.2958], ["Si", 0.375, 0.875, 0.2958], ["Si", 0.625, 0.125, 0.2958], ["Si", 0.875, 0.375, 0.2958], ["Si", 0.625, 0.625, 0.2958], ["Si", 0.875, 0.875, 0.2958], ["Si", 0.0, 0.0, 0.2535], ["Si", 0.25, 0.25, 0.2535], ["Si", 0.0, 0.5, 0.2535], ["Si", 0.25, 0.75, 0.2535], ["Si", 0.5, 0.0, 0.2535], ["Si", 0.75, 0.25, 0.2535], ["Si", 0.5, 0.5, 0.2535], ["Si", 0.75, 0.75, 0.2535], ["Si", 0.125, 0.375, 0.2113], ["Si", 0.375, 0.125, 0.2113], ["Si", 0.125, 0.875, 0.2113], ["Si", 0.375, 0.625, 0.2113], ["Si", 0.625, 0.375, 0.2113], ["Si", 0.875, 0.125, 0.2113], ["Si", 0.625, 0.875, 0.2113], ["Si", 0.875, 0.625, 0.2113], ["Si", 0.0, 0.25, 0.169], ["Si", 0.25, 0.0, 0.169], ["Si", 0.0, 0.75, 0.169], ["Si", 0.25, 0.5, 0.169], ["Si", 0.5, 0.25, 0.169], ["Si", 0.75, 0.0, 0.169], ["Si", 0.5, 0.75, 0.169], ["Si", 0.75, 0.5, 0.169], ["Si", 0.125, 0.125, 0.1268], ["Si", 0.375, 0.375, 0.1268], ["Si", 0.125, 0.625, 0.1268], ["Si", 0.375, 0.875, 0.1268], ["Si", 0.625, 0.125, 0.1268], ["Si", 0.875, 0.375, 0.1268], ["Si", 0.625, 0.625, 0.1268], ["Si", 0.875, 0.875, 0.1268], ["Si", 0.9965, 0.9966, 0.0801], ["Si", 0.2502, 0.25, 0.0904], ["Si", 0.9956, 0.4972, 0.0839], ["Si", 0.2554, 0.749, 0.0857], ["Si", 0.5047, 0.9968, 0.0846], ["Si", 0.7515, 0.2464, 0.0798], ["Si", 0.5011, 0.5013, 0.0841], ["Si", 0.7596, 0.7406, 0.0833], ["Si", 0.1243, 0.3622, 0.0485], ["Si", 0.3733, 0.1336, 0.0494], ["Si", 0.128, 0.8577, 0.0414], ["Si", 0.3778, 0.629, 0.0415], ["Si", 0.6183, 0.3758, 0.0393], ["Si", 0.876, 0.1235, 0.0311], ["Si", 0.6328, 0.8659, 0.0435], ["Si", 0.8755, 0.6111, 0.035], ["Si", 0.0449, 0.2346, 0.9949], ["Si", 0.2391, 0.0181, 0.0108], ["Si", 0.0454, 0.6944, 0.9974], ["Si", 0.2422, 0.4928, 0.0092], ["Si", 0.4478, 0.2886, 0.0042], ["Si", 0.7374, 0.9823, 0.9936], ["Si", 0.5325, 0.7244, 0.9993], ["Si", 0.7225, 0.5044, 0.9909], ["N", 0.4099, 0.4289, 0.8922], ["N", 0.4112, 0.6206, 0.5664], ["N", 0.4818, 0.027, 0.9034], ["N", 0.7076, 0.3341, 0.7829], ["O", 0.3695, 0.0954, 0.8301], ["O", 0.6209, 0.2869, 0.7046], ["O", 0.214, 0.774, 0.7907], ["O", 0.0195, 0.7688, 0.9541], ["O", 0.8824, 0.7638, 0.8896], ["O", 0.0286, 0.6702, 0.5077], ["Si", 0.3697, 0.9947, 0.8669], ["Si", 0.9557, 0.23, 0.8498], ["O", 0.4042, 0.2551, 0.6767], ["O", 0.6395, 0.1179, 0.8009], ["Si", 0.5409, 0.3641, 0.8747], ["O", 0.8236, 0.7124, 0.7416], ["O", 0.3777, 0.8589, 0.4273], ["O", 0.8386, 0.5446, 0.5124], ["Si", 0.2692, 0.7907, 0.6706], ["Si", 0.9027, 0.9256, 0.5972], ["Si", 0.0883, 0.014, 0.8781], ["N", 0.6357, 0.26, 0.9017], ["O", 0.0707, 0.1604, 0.8724], ["O", 0.6975, 0.1779, 0.5775], ["O", 0.0337, 0.9936, 0.6077], ["N", 0.1935, 0.4329, 0.9085], ["O", 0.9759, 0.0453, 0.6817], ["O", 0.2062, 0.7589, 0.5464], ["Si", 0.1522, 0.6434, 0.8032], ["N", 0.0101, 0.3493, 0.6368], ["O", 0.7803, 0.9898, 0.6192], ["Si", 0.693, 0.7314, 0.7147], ["Si", 0.33, 0.7494, 0.5757], ["O", 0.3375, 0.2894, 0.6036], ["O", 0.3751, 0.5279, 0.7321], ["Si", 0.4812, 0.9502, 0.9511], ["O", 0.0379, 0.4721, 0.5583], ["N", 0.3381, 0.3907, 0.9821], ["O", 0.5005, 0.008, 0.4676], ["Si", 0.8342, 0.9431, 0.4946], ["O", 0.9848, 0.9721, 0.9119], ["O", 0.1861, 0.4175, 0.694], ["O", 0.5676, 0.2246, 0.5018], ["O", 0.2977, 0.2174, 0.9197], ["O", 0.7358, 0.0523, 0.4854], ["O", 0.3858, 0.8821, 0.5638], ["Si", 0.7563, 0.3095, 0.578], ["Si", 0.7748, 0.1712, 0.7914], ["N", 0.2324, 0.9963, 0.8951], ["O", 0.2138, 0.1556, 0.7755], ["Si", 0.3556, 0.0975, 0.7794], ["N", 0.3421, 0.9958, 0.9703], ["N", 0.4505, 0.2077, 0.7578], ["O", 0.7641, 0.3741, 0.6232], ["O", 0.6131, 0.8463, 0.7308], ["Si", 0.9593, 0.6522, 0.8703], ["O", 0.3996, 0.8215, 0.6923], ["N", 0.0544, 0.4492, 0.4733], ["O", 0.0183, 0.3429, 0.9591], ["O", 0.5375, 0.4565, 0.474], ["Si", 0.3441, 0.5271, 0.5357], ["Si", 0.2309, 0.5416, 0.7189], ["O", 0.4945, 0.803, 0.9574], ["N", 0.8345, 0.9529, 0.548], ["O", 0.059, 0.9429, 0.8352], ["Si", 0.6798, 0.4826, 0.8133], ["O", 0.6251, 0.6174, 0.9817], ["N", 0.8839, 0.3287, 0.8781], ["O", 0.8538, 0.8567, 0.8035], ["O", 0.381, 0.8629, 0.8429], ["O", 0.7489, 0.3336, 0.463], ["N", 0.8213, 0.1724, 0.7407], ["O", 0.1777, 0.9107, 0.6709], ["N", 0.6744, 0.4057, 0.5444], ["Si", 0.4851, 0.9227, 0.7179], ["N", 0.7292, 0.6396, 0.5872], ["Si", 0.8755, 0.4249, 0.6525], ["Si", 0.098, 0.0254, 0.6529], ["Si", 0.6322, 0.3576, 0.4953], ["O", 0.4911, 0.2334, 0.96], ["O", 0.6238, 0.1611, 0.4259], ["Si", 0.9204, 0.8517, 0.9303], ["O", 0.9959, 0.015, 0.7601], ["O", 0.2239, 0.596, 0.845], ["N", 0.996, 0.6608, 0.8193], ["Si", 0.0265, 0.3366, 0.5824], ["Si", 0.4889, 0.5939, 0.7554], ["N", 0.8736, 0.1086, 0.8256], ["Si", 0.9436, 0.9778, 0.8055], ["O", 0.1319, 0.1281, 0.4385], ["Si", 0.2826, 0.2535, 0.5587], ["N", 0.1264, 0.5651, 0.9787], ["N", 0.2857, 0.3426, 0.4447], ["O", 0.8123, 0.8878, 0.9615], ["O", 0.8365, 0.3981, 0.701], ["Si", 0.5591, 0.2428, 0.7922], ["O", 0.1324, 0.2443, 0.5658], ["O", 0.7617, 0.442, 0.9461], ["N", 0.2627, 0.5751, 0.493], ["N", 0.2983, 0.3801, 0.5284], ["O", 0.9612, 0.9775, 0.4697], ["Si", 0.9609, 0.1176, 0.725], ["Si", 0.2527, 0.0891, 0.9386], ["Si", 0.8117, 0.6845, 0.6278], ["O", 0.4432, 0.7153, 0.7798], ["O", 0.1799, 0.7852, 0.4612], ["Si", 0.1733, 0.7023, 0.5023], ["Si", 0.0739, 0.4698, 0.9377], ["Si", 0.6055, 0.1091, 0.4731], ["O", 0.2861, 0.7518, 0.6232], ["N", 0.1462, 0.1172, 0.9785], ["Si", 0.5696, 0.1446, 0.9286], ["N", 0.2638, 0.368, 0.8219], ["O", 0.0414, 0.2435, 0.7176], ["Si", 0.1107, 0.2964, 0.676], ["Si", 0.7392, 0.5473, 0.55], ["O", 0.5017, 0.2968, 0.8328], ["O", 0.6306, 0.6434, 0.4403], ["N", 0.5265, 0.0472, 0.6943], ["N", 0.6651, 0.4581, 0.8648], ["O", 0.9878, 0.5556, 0.9054], ["Si", 0.7553, 0.3691, 0.8997], ["Si", 0.3333, 0.1856, 0.6402], ["O", 0.8973, 0.2896, 0.5627], ["O", 0.1504, 0.5559, 0.7623], ["N", 0.6163, 0.0342, 0.9644], ["N", 0.1825, 0.1638, 0.6556], ["O", 0.3893, 0.0603, 0.6199], ["Si", 0.5041, 0.1887, 0.7068], ["O", 0.604, 0.613, 0.724], ["O", 0.5473, 0.51, 0.7924], ["O", 0.8916, 0.57, 0.6472], ["Si", 0.8591, 0.7113, 0.7904], ["O", 0.7828, 0.8168, 0.4713], ["Si", 0.2711, 0.4594, 0.8623], ["Si", 0.2225, 0.4238, 0.481], ["Si", 0.7491, 0.3068, 0.7272], ["O", 0.3488, 0.1238, 0.5447], ["Si", 0.7135, 0.0304, 0.5758], ["Si", 0.3554, 0.8273, 0.794], ["Si", 0.3199, 0.3623, 0.9299], ["Si", 0.171, 0.2742, 0.802], ["O", 0.2107, 0.6693, 0.6938], ["O", 0.9141, 0.7868, 0.6141], ["O", 0.5725, 0.0014, 0.5639], ["N", 0.3865, 0.9511, 0.7625], ["O", 0.0252, 0.2878, 0.8075], ["O", 0.7703, 0.603, 0.8095], ["Si", 0.9872, 0.5305, 0.5146], ["O", 0.7304, 0.7371, 0.6666], ["Si", 0.4251, 0.0198, 0.5727]]}, "definitions": "The barrier for holes is the channel's valence edge less the insulator's, and that for electrons is the insulator's conduction edge less the channel's. By our own rule, the glass's valence edge passes over one filled level for every 20 anions, which in oxides usually puts it 0.2 to 0.7 eV under the highest, and with nitrogen can put it further. Its conduction edge passes over up to as many empty levels that are spread over fewer than ten atoms.", "run_times": ["r²SCAN and HSE06 on the channel's crystal in our DFT code (8 atoms): 26 s on 16 vCPUs (Intel Xeon).", "melt, quench and vibrations of the glass with PET-MAD, 6 runs (118 atoms): 2,823 to 2,901 s each on 4 vCPUs (AMD EPYC).", "r²SCAN relaxation of the glass in our DFT code, 6 runs (118 atoms): 81 to 374 s each on 16 vCPUs (AMD EPYC, Intel Xeon).", "levels of the glass in our DFT code, once with HSE06 and twice with dielectric-dependent PBE0, 6 runs (118 atoms): 159 to 203 s each on 16 vCPUs (AMD EPYC).", "melt and quench of the insulator on the channel with PET-MAD, 10 runs (239 atoms): 878 to 1,660 s each on 16 vCPUs (AMD EPYC).", "r²SCAN relaxation of the stack in our DFT code, 10 runs (239 atoms): 88 to 274 s each on 16 vCPUs (AMD EPYC, Intel Xeon)."]}